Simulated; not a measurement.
{"formula": "K4Ge(P2S6)2", "space_group": "C2/c", "property": "an insulator's band gap by Slater's half-occupation idea, a semilocal stand-in for GW", "method": {"name": "the DFT-1/2 method, starting from the crystal as relaxed in r²SCAN+rVV10", "program": "VASP 6.6.1; Quantum ESPRESSO 7.5 for the free atoms' tabulated potentials", "run_in": "PBEsol-1/2", "in_general": "Ferreira, Marques and Teles's method (2008) adds to PBEsol the change in an atom's potential on losing half an electron, cut off to give the widest gap. It is self-consistent, without spin–orbit coupling. Against Tran and Blaha's measured gaps (2017), ours average 0.3 eV too wide for 32 semiconductors (at worst 1.0), and too narrow for five wide-gap oxides (0.5), seven wide-gap halides (1.0), and copper(I) oxide and halides (0.9). Quantum ESPRESSO's atomic code gives that change in the potential, and VASP the levels. Our own scripts trim the change, add it to the PAW data, choose the shells and radii, and find the band edges.", "caveats": ["Its base functional and its rule for d shells were kept here partly because the alternatives overshot measured gaps further, and this crystal may have been among those compared."]}, "caution": "Some of these results are doubtful; see the notes after them.", "values": {"band_gap_in_PBEsol-1/2_in_eV": 2.41, "excess_of_the_least_direct_gap_over_the_band_gap_in_PBEsol-1/2_in_eV": 0.08}, "structure": {"cell": {"a": 11.992, "b": 7.764, "c": 23.176, "beta": 99.81}, "sites": [["K", "8f", 0.0972, 0.0883, 0.1857], ["K", "8f", 0.1845, 0.4766, 0.545], ["Ge", "4e", 0, 0.541, 0.25], ["P", "8f", 0.0963, 0.2844, 0.8748], ["P", "8f", 0.1494, 0.437, 0.3839], ["S", "8f", 0.0409, 0.2999, 0.4199], ["S", "8f", 0.0678, 0.323, 0.6789], ["S", "8f", 0.0789, 0.2067, 0.9532], ["S", "8f", 0.1444, 0.3748, 0.2918], ["S", "8f", 0.1915, 0.1484, 0.8289], ["S", "8f", 0.1906, 0.0686, 0.5777]], "relaxed_in": "r²SCAN+rVV10", "starting_structure": "a measured one from the Crystallography Open Database"}, "notes_on_the_results": {"notes": ["Band gap in PBEsol-1/2, by VASP, on the structure that r²SCAN+rVV10 gave: 2.41 eV, indirect, from the zone-boundary point k = (0.5, 0.5, −0.5) to Γ. The least direct gap is 2.48 eV, at the zone-boundary point k = (0.5, 0.5, −0.5). Here k is in the reciprocal axes of the conventional cell.", "In plain PBEsol, the valence top's projection on the atoms' orbitals is 94% S p. Half an electron was taken from S 3p.", "The radius was scanned on a coarser k-mesh, where plain PBEsol gives a gap of 2.08 eV. With S 3p's potential cut off at 1.57, 1.83 and 2.14 Å, the gap is 2.36, 2.41 and 2.30 eV, so 1.77 Å was taken, at the peak of a curve through those.", "With the correction, the projection is 82% S p at the valence top, and 50% S p and 36% Ge s at the conduction bottom. Both edges have much S p in them. The correction lowers all of a shell's orbitals alike, so the method is unreliable for such a gap.", "Band gap in r²SCAN+rVV10 itself, by our DFT code in the ground state: 2.44 eV, indirect, from a point near k = (0.38, 0, −0.61) to a point near k = (0, 0.18, 0)."], "on_the_method": {"caveats": ["With the correction, the projection is 82% S p at the valence top, and 50% S p and 36% Ge s at the conduction bottom. Both edges have much S p in them. The correction lowers all of a shell's orbitals alike, so the method is unreliable for such a gap."]}}, "run_times": {"this_calculation": ["VASP, PBEsol-1/2 ground state and band-edge search, with the coarser runs that choose the correction (42 atoms, 12 k-points): 41 min on 16 vCPUs (AMD EPYC)."]}}